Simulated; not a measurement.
{"fragment": "W(CH3)2", "formula": "WC2H6", "face": "tetragonal WSi₂(112)", "about": "Part of a network of reactions for the thermal atomic layer deposition of WSi2 on itself. The slab was cut from the crystal at rev-vdW-DF2's lattice (a = 3.226, c = 7.858 Å), and is 8.4 Å thick, with its lowest 57% of atoms held and Si outermost. In rev-vdW-DF2 it had the lowest surface energy of 19 endings of 9 low-index faces that aren't polar, each in its smallest cell, at chemical potentials midway between those of the film's equilibria with its two neighbouring solids. In rev-vdW-DF2's tests of this slab with Cl, CO and an adatom, a finer k-mesh than the energies' moved an energy of adsorption by up to 0.005 eV (0.3%), a wider cell (where the site was the same) by 0.04 eV (2.4%), and more held layers by 0.09 eV (5.5%), where the percentages are of those energies' mean size. Its outer atoms shift off their symmetric places, in patterns that lie within 0.02 eV a cell of one another. The film is taken to be this form of the crystal, though it may grow in another, or be amorphous.", "method": "Plane-wave PAW DFT. rev-vdW-DF2 made the structures and vibrations, from starts that learned potentials proposed, and r²SCAN+rVV10, optB88-vdW and RPBE are single points on those structures. optB88-vdW is close kin to rev-vdW-DF2, so their agreement shows little, and RPBE has no dispersion, so it binds large fragments too weakly. A star marks what is adsorbed. Each fragment is alone in its cell on a clean face, where a film that grows is crowded and rough. Energies are electronic, with no zero-point energy unless they say so. The slab is W24Si60, with its lowest 48 atoms held, in a cell of 1.24 nm² by 25 Å, with a dipole correction. Its k-mesh is 2×2 shifted for structures and 3×3 for energies, which are extrapolated from a Gaussian smearing of 0.2 eV. Each energy had a search for lower electronic states. rev-vdW-DF2's also tested for a magnet, and the other methods have spin only where it found one. Free molecules and solids were relaxed in rev-vdW-DF2 too, in cells and meshes of their own, and each method has one cutoff for them and the slab. Atoms count as bonded within 1.22 times the sum of their covalent radii plus 0.1 Å, and hollows of different stacking aren't told apart. Wavenumbers are with the slab held still, so by the reduced mass the stretch of a bond to one of its atoms is too low, by up to about half where that atom is much the lighter.", "search": "The learned potential PET-MAD relaxed 112 starts, which were made by docking it at random sites. It then tried 64 changes to the lowest. Another learned potential relaxed 144 more starts. DFT relaxed 5 of the proposed structures.", "known_errors": ["Against 9 binding energies of H, O and small molecules on Ru, Rh and Ir, derived from measurements, the mean absolute error was 0.33 eV (29% of the mean size) in rev-vdW-DF2, 0.49 (43%) in r²SCAN+rVV10, 0.33 (29%) in optB88-vdW and 0.29 (25%) in RPBE. In rev-vdW-DF2, all of them were too strong. RPBE's error is mostly that of NH₃ and two alkanes, which it binds too weakly or not at all. In rev-vdW-DF2, 7 differences between them of over 0.2 eV (0.61 on average) were 25% off, and 100% had the right sign. So rev-vdW-DF2 missed our pass mark (0.2 eV and 25%, with differences under 50% off and 85% right in sign). Trends between faces are barely tested. No measured case had a halogen, a precursor or a large ligand, or was on Mo or a compound.", "In all 26 whole reactions that were checked against tabulated enthalpies (of metal halides, carbonyls and RuO₄), all four methods put the way from the gaseous precursor to the film too far uphill, by a mean 1.6 to 1.9 eV a molecule (47% to 57% of the mean size). Their spread doesn't show this error, and how it's shared among the steps is unknown.", "A random 75 early fragments were searched again, about three times as hard and from another seed. In rev-vdW-DF2 that found a state over 0.1 eV lower (3% of a mean formation energy) in 6 of them, by at most 0.8 eV. The larger ones among them had had about 50 to 65 starts on PET-MAD, where later ones have 112."], "first_starts_that_became_something_else_on_PET-MAD": {"W(CH3)* + CH3*": 14}, "formation_energy_eV": {"reaction": "W(solid) + 2 CH4(g) → W(CH3)2* + H2(g)", "rev-vdW-DF2": 1.12, "r²SCAN+rVV10": 0.96, "optB88-vdW": 1.14, "RPBE": 1.72, "range": "0.76 eV, 62% of their mean size (0.18 eV without RPBE)", "signs": "agree"}, "in_rev-vdW-DF2": {"bonded": "W to 5 Si and 2 W; C to 1 Si (×2)", "bonds_to_the_slab_Å": {"W1–Si(s)": [2.46, 2.46, 2.48, 2.48, 2.54], "W1–W(s)": [3.14, 3.16], "C2–Si(s)": [1.93], "C6–Si(s)": [1.92]}, "own_bonds_Å": {"W1–C2": 2.65, "C2–H3": 1.1, "C2–H4": 1.1, "W1–H5": 2.15, "C2–H5": 1.15, "W1–C6": 2.65, "C6–H7": 1.1, "C6–H8": 1.1, "W1–H9": 2.16, "C6–H9": 1.15}, "bader_charge_e": -1.3, "bader_charges_e": {"W1": 0.03, "C2": -0.68, "H3": 0.05, "H4": 0.04, "H5": -0.07, "C6": -0.68, "H7": 0.04, "H8": 0.05, "H9": -0.07}, "work_function_eV": {"clean": 4.63, "with_it": 3.96}, "d_band_centre_of_the_bonded_atoms_when_clean_eV": -0.31, "largest_move_of_a_slab_atom_Å": 0.3, "poses_and_their_eV_above_it_on_the_structures_mesh": [["W to 5 Si and 2 W; C to 1 Si (×2)", 0.0], ["W to 5 Si and 2 W; C to 1 Si", 0.69]], "structure_Å": "W1 0.00 0.00 0.62; C2 0.80 -2.09 2.03; H3 1.81 -2.29 2.41; H4 0.05 -2.72 2.54; H5 0.60 -1.03 2.41; C6 -2.10 0.80 2.04; H7 -2.72 0.05 2.55; H8 -2.30 1.81 2.42; H9 -1.03 0.60 2.41; Si(s) -0.01 0.01 -1.84; W(s) -0.82 2.45 -1.20; W(s) 2.43 -0.78 -1.20; Si(s) 1.57 1.58 -0.41; Si(s) -1.61 -1.60 -0.50; Si(s) -2.30 0.78 0.12; Si(s) 0.79 -2.30 0.12"}, "doubts": ["Some of these results are doubtful; see the notes after them."], "notes_on_the_results": {"doubts": ["In DFT 3 of its 5 starts didn't stay whole, and the lowest of those became W(CH3)* + CH3*, so this minimum may be a high and short-lived one, whose energy is no guide to how strongly the face binds it."]}, "run_times": ["a search for a fragment's poses with the learned potential PET-MAD (93 atoms): 675 s on 16 vCPUs (AMD EPYC).", "relaxations with a learned potential, and not DFT (93 atoms): 30 s on one shared H100.", "rev-vdW-DF2 relaxation of a slab, 6 runs (84 to 93 atoms): 26 to 534 s each on 16 vCPUs (AMD EPYC).", "rev-vdW-DF2 single point on a slab, with a search for lower electronic states, 3 runs (84 to 93 atoms): 16 to 302 s each on 16 vCPUs (AMD EPYC).", "r²SCAN+rVV10 single point on a slab, with a search for lower electronic states, 2 runs (84 to 93 atoms): 82 to 157 s each on 16 vCPUs (AMD EPYC).", "optB88-vdW single point on a slab, with a search for lower electronic states, 2 runs (84 to 93 atoms): 29 to 63 s each on 16 vCPUs (AMD EPYC).", "RPBE single point on a slab, with a search for lower electronic states, 2 runs (84 to 93 atoms): 19 to 49 s each on 16 vCPUs (AMD EPYC).", "rev-vdW-DF2 force constants of an adsorbate by finite differences in the DFT code, 2 runs (93 atoms): 345 to 657 s each on 16 vCPUs (AMD EPYC)."]}